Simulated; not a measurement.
{"material": "Nb₆C₅ on 3C-SiC(001)", "family": "contacts to silicon carbide", "design": {"semiconductor": "3C-SiC", "face": "(001)", "contact": "Nb6C5"}, "name": "Nb₆C₅ on 3C-SiC(001)", "semiconductor": "3C-SiC", "semiconductor_face": "(001)", "contact": "Nb6C5", "contact_structure": "relaxed from COD 1536531", "contact_space_group": "C2/m", "spin": "none, so any magnetic order is left out", "terminating_element": null, "segregated_element": null, "method": "Periodic cells of alternating semiconductor and contact, each with two interfaces and its own orientation of the contact, which takes the strain. The learned potential PET-MAD chose each cell's endings and arrangement. Our DFT code then relaxed all but the semiconductor's middle in r²SCAN (PAW, 480 eV). A barrier joins r²SCAN's Fermi level to the bulk's HSE06 band edges through the electrostatic potential in that middle, with spin–orbit coupling in the valence edge. It and the interface energy are means of the cell's two interfaces. The interface energy is against the bulk semiconductor and the strained contact, whose strain energy is the learned potential's, at the chemical potentials given, which are in the middle of any range that is left free, and against the pure element for any added atoms. That with no reservoir has each cell at the potentials that favour it least, of those that the two crystals allow. A relaxation has settled once its forces are under 0.12 eV/Å and the next step promises under 0.03 eV, or once they are under 0.35 eV/Å and two steps have gained under 0.03 eV.", "check_against_measurements": {"summary": "This method failed its comparison with measurements on such contacts. Against 8 published barriers of cleanly laid or reacted contacts on bare 6H-SiC, it was 0.39 eV off (root mean square), and 0.18 eV too high on average. Seven more, on oxygen-covered 3C-SiC, were 0.71 eV too low. Over all 15, the difference between two contacts was 0.51 eV off, which is worse than the 0.41 eV of predicting none, and had the right sign in only 12 of 23 pairs that differ by 0.2 eV or more. Most compounds, and interface energies, are unchecked. The calculated gaps are 0.11 to 0.14 eV under the measured ones in Hara's thesis (Kyoto University). So these values are this method's, and aren't known to be a real contact's.", "properties": {}}, "notes": ["every interface is clean and at 0 K; the search lets the outer 3 to 4 Å of each crystal mix, which for a reactive metal can take up most or all of the contact, as that may be only 11 Å thick", "the search is short and can miss the lowest arrangement, and the barriers have no image lowering or band bending", "the k-mesh is shifted to leave out the zone's centre, so states at a band's very edge aren't sampled; a negative barrier means that the Fermi level lies in the band, and its size is rough", "VASP supplied the band edges' small steps from the k-mesh to the true extrema, and the spin–orbit shift"], "caution": "Some of these results are doubtful; see the notes after them.", "electron_barrier_eV": 0.27, "hole_barrier_eV": 1.95, "hse06_band_gap_eV": 2.22, "interface_energy_J_per_m2": 2.63, "interface_energy_with_no_reservoir_J_per_m2": 3.03, "values_are": "means over the cells", "cells_without_a_result": 0, "barrier_standard_error_eV": 0.33, "barrier_standard_error_is": "from the difference between a cell's two interfaces", "chemical_potentials_against_the_elements_eV": {"Si": -0.36, "C": -0.36, "Nb": -1.08}, "cells": [{"contact_face": "(010)", "contact_strains_percent": [3.0, -2.5], "area_angstrom2": 56.9, "formula": "C82Nb34Si60", "electron_barrier_eV": 0.34, "hole_barrier_eV": 1.88, "interface_energy_J_per_m2": 2.4, "rough_electron_barriers_at_the_semiconductors_upper_and_lower_faces_from_the_field_in_its_middle_eV": [-0.3, 0.98], "k_mesh": [4, 4, 1], "largest_force_eV_per_angstrom": 0.034, "relaxation_settled": true, "thickest_mixed_layer_angstrom": 0.0, "contact_atoms": 62, "contact_atoms_over_3.6_angstrom_from_the_semiconductors": 42, "structure_from_the_learned_potential": {"lattice_angstrom": [[6.157, 0.0, 0.0], [0.0, 9.236, 0.0], [-1.536, 0.756, 34.95]], "species": ["C", "Nb", "Nb", "Nb", "Nb", "C", "Nb", "Nb", "C", "C", "C", "C", "Nb", "Nb", "C", "Nb", "Nb", "Nb", "Nb", "C", "C", "C", "Si", "Si", "Si", "Si", "Si", "Si", "C", "C", "C", "C", "C", "C", "Si", "Si", "Si", "Si", "Si", "Si", "C", "C", "C", "C", "C", "C", "Si", "Si", "Si", "Si", "Si", "Si", "C", "C", "C", "C", "C", "C", "Si", "Si", "Si", "Si", "Si", "Si", "C", "C", "C", "C", "C", "C", "Si", "Si", "Si", "Si", "Si", "Si", "C", "C", "C", "C", "C", "C", "Si", "Si", "Si", "Si", "Si", "Si", "C", "C", "C", "C", "C", "C", "Si", "Si", "Si", "Si", "Si", "Si", "C", "C", "C", "C", "C", "C", "Si", "Si", "Si", "Si", "Si", "Si", "C", "C", "C", "C", "C", "C", "Si", "Si", "Si", "Si", "Si", "Si", "C", "C", "C", "C", "C", "C", "Si", "Si", "Si", "Si", "Si", "Si", "Nb", "Nb", "C", "C", "Nb", "Nb", "Nb", "Nb", "C", "C", "Nb", "Nb", "C", "C", "C", "C", "Nb", "Nb", "C", "Nb", "Nb", "Nb", "Nb", "C", "C", "C", "C", "C", "Nb", "Nb", "Nb", "Nb", "Nb", "Nb", "Nb", "Nb", "C", "C", "C", "C"], "cartesian_positions_angstrom": [[3.078, 6.166, -15.509], [3.078, 8.342, -15.467], [3.073, 3.988, -15.461], [6.151, 8.674, -15.428], [-0.001, 3.652, -15.423], [6.155, 1.545, -15.311], [1.576, 6.164, -13.903], [4.576, 6.167, -13.902], [1.543, 3.831, -13.873], [4.607, 3.832, -13.877], [4.607, 8.497, -13.876], [1.544, 8.495, -13.88], [1.461, 1.548, -13.558], [4.691, 1.546, -13.554], [3.076, 6.162, -12.446], [6.154, 4.081, -12.42], [6.155, 8.251, -12.423], [3.076, 4.007, -12.421], [3.076, 8.326, -12.422], [6.155, 6.164, -12.408], [-0.002, 1.54, -11.673], [3.077, 1.539, -11.667], [4.617, 1.543, -10.489], [1.539, 1.543, -10.49], [1.544, 7.757, -10.306], [4.611, 7.757, -10.306], [1.544, 4.568, -10.303], [4.611, 4.568, -10.303], [4.615, 6.163, -9.286], [1.541, 6.162, -9.285], [4.618, 3.014, -9.244], [1.54, 3.014, -9.244], [1.539, 0.073, -9.244], [4.618, 0.073, -9.244], [6.157, 6.162, -8.189], [3.079, 6.162, -8.186], [3.079, 3.045, -8.168], [6.158, 3.045, -8.169], [6.157, 0.041, -8.169], [3.078, 0.041, -8.168], [6.157, 4.616, -7.102], [3.078, 7.706, -7.099], [6.156, 7.706, -7.101], [3.078, 4.616, -7.1], [-0.0, 1.543, -7.043], [3.078, 1.543, -7.044], [1.538, 7.7, -6.001], [1.539, 4.618, -6.001], [4.618, 7.7, -6.001], [4.618, 4.618, -6.002], [4.618, 1.541, -5.973], [1.539, 1.541, -5.973], [1.539, 3.086, -4.895], [1.539, 6.159, -4.907], [1.539, -0.004, -4.895], [4.618, 3.086, -4.896], [4.617, 6.158, -4.907], [4.618, -0.004, -4.895], [3.079, 0.0, -3.81], [3.079, 3.079, -3.81], [3.079, 6.157, -3.81], [6.157, 0.0, -3.81], [6.157, 3.079, -3.81], [6.157, 6.157, -3.81], [3.079, 1.539, -2.721], [3.079, 4.618, -2.721], [3.079, 7.696, -2.721], [6.157, 1.539, -2.721], [6.157, 4.618, -2.721], [6.157, 7.696, -2.721], [4.618, 7.696, -1.633], [4.618, 1.539, -1.633], [4.618, 4.618, -1.633], [1.539, 7.696, -1.633], [1.539, 1.539, -1.633], [1.539, 4.618, -1.633], [4.618, 0.0, -0.544], [4.618, 3.079, -0.544], [4.618, 6.157, -0.544], [1.539, 0.0, -0.544], [1.539, 3.079, -0.544], [1.539, 6.157, -0.544], [0.0, 6.157, 0.544], [0.0, 0.0, 0.544], [0.0, 3.079, 0.544], [3.079, 6.157, 0.544], [3.079, 0.0, 0.544], [3.079, 3.079, 0.544], [0.0, 7.696, 1.633], [0.0, 1.539, 1.633], [0.0, 4.618, 1.633], [3.079, 7.696, 1.633], [3.079, 1.539, 1.633], [3.079, 4.618, 1.633], [1.539, 4.618, 2.721], [1.539, 7.696, 2.721], [1.539, 1.539, 2.721], [4.618, 4.618, 2.721], [4.618, 7.696, 2.721], [4.618, 1.539, 2.721], [1.539, 6.157, 3.81], [1.539, 0.0, 3.81], [1.539, 3.079, 3.81], [4.618, 6.157, 3.81], [4.618, 0.0, 3.81], [4.618, 3.079, 3.81], [3.079, 3.06, 4.891], [3.079, 6.17, 4.891], [3.079, -0.002, 4.889], [6.157, 3.06, 4.89], [6.157, 6.171, 4.891], [6.158, -0.002, 4.889], [6.157, 4.615, 5.956], [3.078, 4.615, 5.957], [3.079, 7.72, 6.01], [6.157, 1.51, 6.012], [0.0, 7.721, 6.01], [3.079, 1.51, 6.011], [4.618, 4.614, 7.003], [1.539, 4.614, 7.004], [4.618, 7.734, 7.104], [4.618, 1.495, 7.105], [1.541, 7.733, 7.103], [1.54, 1.494, 7.105], [4.618, 3.099, 8.105], [4.617, 6.13, 8.104], [1.538, 3.099, 8.105], [1.538, 6.13, 8.105], [4.616, 9.232, 8.323], [1.542, -0.004, 8.322], [3.078, 2.718, 9.119], [3.078, 6.511, 9.118], [6.157, 2.717, 9.122], [6.156, 6.512, 9.12], [6.159, 9.224, 9.465], [3.08, 9.227, 9.475], [4.618, 4.613, 10.141], [1.539, 4.613, 10.142], [0.003, 9.232, 11.344], [3.082, 9.234, 11.365], [6.158, 2.218, 11.642], [3.078, 2.294, 11.646], [6.156, 7.013, 11.639], [3.08, 6.938, 11.644], [3.079, 4.613, 11.663], [6.157, 4.612, 11.689], [1.585, -0.003, 12.964], [4.57, 9.236, 12.966], [1.536, 2.28, 13.134], [4.623, 6.946, 13.126], [4.622, 2.28, 13.129], [1.537, 6.947, 13.121], [1.514, 4.613, 13.122], [4.647, 4.608, 13.123], [3.08, 9.238, 14.685], [3.082, 2.12, 14.732], [3.077, 7.115, 14.718], [0.002, 6.772, 14.736], [6.154, 2.449, 14.754], [6.16, 4.609, 14.757], [4.617, 6.927, 16.293], [1.542, 2.299, 16.327], [4.617, 2.3, 16.355], [1.541, 6.928, 16.326], [1.574, 0.036, 16.385], [4.65, 4.641, 16.41], [4.586, 9.207, 16.391], [1.507, 4.57, 16.404], [3.047, 6.888, 17.81], [6.123, 2.273, 17.87], [0.034, 6.961, 17.814], [3.113, 2.33, 17.867], [3.085, 9.24, 17.885], [6.153, 4.603, 17.896], [6.152, 9.242, 17.917], [3.086, 4.599, 17.927]]}, "structure_relaxed_in_r2scan": {"lattice_angstrom": [[6.157, 0.0, 0.0], [0.0, 9.236, 0.0], [-1.537, 0.763, 34.898]], "species": ["C", "Nb", "Nb", "Nb", "Nb", "C", "Nb", "Nb", "C", "C", "C", "C", "Nb", "Nb", "C", "Nb", "Nb", "Nb", "Nb", "C", "C", "C", "Si", "Si", "Si", "Si", "Si", "Si", "C", "C", "C", "C", "C", "C", "Si", "Si", "Si", "Si", "Si", "Si", "C", "C", "C", "C", "C", "C", "Si", "Si", "Si", "Si", "Si", "Si", "C", "C", "C", "C", "C", "C", "Si", "Si", "Si", "Si", "Si", "Si", "C", "C", "C", "C", "C", "C", "Si", "Si", "Si", "Si", "Si", "Si", "C", "C", "C", "C", "C", "C", "Si", "Si", "Si", "Si", "Si", "Si", "C", "C", "C", "C", "C", "C", "Si", "Si", "Si", "Si", "Si", "Si", "C", "C", "C", "C", "C", "C", "Si", "Si", "Si", "Si", "Si", "Si", "C", "C", "C", "C", "C", "C", "Si", "Si", "Si", "Si", "Si", "Si", "C", "C", "C", "C", "C", "C", "Si", "Si", "Si", "Si", "Si", "Si", "Nb", "Nb", "C", "C", "Nb", "Nb", "Nb", "Nb", "C", "C", "Nb", "Nb", "C", "C", "C", "C", "Nb", "Nb", "C", "Nb", "Nb", "Nb", "Nb", "C", "C", "C", "C", "C", "Nb", "Nb", "Nb", "Nb", "Nb", "Nb", "Nb", "Nb", "C", "C", "C", "C"], "cartesian_positions_angstrom": [[3.08, 6.161, -15.506], [3.08, 8.319, -15.442], [3.076, 4.004, -15.441], [6.153, 8.683, -15.413], [-0.001, 3.636, -15.409], [6.155, 1.541, -15.334], [1.563, 6.157, -13.896], [4.592, 6.166, -13.894], [1.55, 3.824, -13.86], [4.605, 3.825, -13.868], [4.604, 8.496, -13.861], [1.547, 8.498, -13.869], [1.444, 1.545, -13.526], [4.712, 1.536, -13.53], [3.077, 6.162, -12.458], [6.156, 4.119, -12.419], [6.157, 8.202, -12.417], [3.079, 4.002, -12.412], [3.075, 8.314, -12.41], [6.157, 6.161, -12.36], [0.001, 1.542, -11.688], [3.078, 1.541, -11.661], [4.61, 1.54, -10.492], [1.547, 1.541, -10.491], [1.561, 7.738, -10.299], [4.593, 7.737, -10.301], [1.561, 4.581, -10.301], [4.594, 4.58, -10.301], [4.612, 6.158, -9.265], [1.545, 6.159, -9.265], [4.619, 3.013, -9.258], [1.539, 3.014, -9.257], [1.539, 0.069, -9.256], [4.618, 0.068, -9.257], [6.157, 6.158, -8.184], [3.078, 6.158, -8.172], [3.079, 3.037, -8.17], [6.157, 3.041, -8.174], [6.157, 0.04, -8.173], [3.079, 0.044, -8.17], [6.157, 4.608, -7.098], [3.078, 7.71, -7.094], [6.156, 7.708, -7.098], [3.078, 4.606, -7.095], [0.0, 1.541, -7.044], [3.078, 1.54, -7.039], [1.538, 7.703, -6.001], [1.538, 4.613, -6.001], [4.618, 7.703, -6.001], [4.618, 4.612, -6.001], [4.619, 1.54, -5.973], [1.538, 1.54, -5.972], [1.539, 3.083, -4.89], [1.539, 6.158, -4.906], [1.539, -0.004, -4.891], [4.618, 3.083, -4.89], [4.618, 6.157, -4.906], [4.618, -0.003, -4.891], [3.079, 0.0, -3.81], [3.079, 3.079, -3.81], [3.079, 6.157, -3.81], [6.157, 0.0, -3.81], [6.157, 3.079, -3.81], [6.157, 6.157, -3.81], [3.079, 1.539, -2.721], [3.079, 4.618, -2.721], [3.079, 7.696, -2.721], [6.157, 1.539, -2.721], [6.157, 4.618, -2.721], [6.157, 7.696, -2.721], [4.618, 7.696, -1.633], [4.618, 1.539, -1.633], [4.618, 4.618, -1.633], [1.539, 7.696, -1.633], [1.539, 1.539, -1.633], [1.539, 4.618, -1.633], [4.618, 0.0, -0.544], [4.618, 3.079, -0.544], [4.618, 6.157, -0.544], [1.539, 0.0, -0.544], [1.539, 3.079, -0.544], [1.539, 6.157, -0.544], [0.0, 6.157, 0.544], [0.0, 0.0, 0.544], [0.0, 3.079, 0.544], [3.079, 6.157, 0.544], [3.079, 0.0, 0.544], [3.079, 3.079, 0.544], [0.0, 7.696, 1.633], [0.0, 1.539, 1.633], [0.0, 4.618, 1.633], [3.079, 7.696, 1.633], [3.079, 1.539, 1.633], [3.079, 4.618, 1.633], [1.539, 4.618, 2.721], [1.539, 7.696, 2.721], [1.539, 1.539, 2.721], [4.618, 4.618, 2.721], [4.618, 7.696, 2.721], [4.618, 1.539, 2.721], [1.539, 6.157, 3.81], [1.539, 0.0, 3.81], [1.539, 3.079, 3.81], [4.618, 6.157, 3.81], [4.618, 0.0, 3.81], [4.618, 3.079, 3.81], [3.079, 3.063, 4.896], [3.078, 6.171, 4.895], [3.079, 0.001, 4.897], [6.157, 3.063, 4.897], [6.157, 6.171, 4.896], [6.157, 0.001, 4.898], [6.157, 4.616, 5.957], [3.078, 4.616, 5.956], [3.079, 7.719, 6.011], [6.157, 1.514, 6.018], [-0.0, 7.721, 6.015], [3.078, 1.516, 6.016], [4.617, 4.617, 7.009], [1.54, 4.616, 7.009], [4.617, 7.73, 7.116], [4.617, 1.505, 7.121], [1.541, 7.729, 7.115], [1.54, 1.504, 7.122], [4.616, 3.111, 8.108], [4.617, 6.125, 8.103], [1.54, 3.11, 8.108], [1.541, 6.125, 8.102], [4.611, 9.233, 8.323], [1.547, -0.003, 8.323], [3.079, 2.687, 9.137], [3.078, 6.553, 9.127], [6.156, 2.679, 9.138], [6.159, 6.562, 9.13], [6.157, 9.206, 9.449], [3.079, 9.214, 9.48], [4.618, 4.628, 10.085], [1.539, 4.62, 10.082], [0.004, 9.236, 11.317], [3.08, 9.237, 11.376], [6.156, 2.213, 11.65], [3.074, 2.327, 11.654], [6.16, 7.016, 11.64], [3.085, 6.916, 11.641], [3.077, 4.619, 11.631], [6.157, 4.617, 11.64], [1.574, 0.001, 12.973], [4.583, 9.243, 12.974], [1.536, 2.299, 13.122], [4.621, 6.938, 13.116], [4.619, 2.305, 13.114], [1.538, 6.932, 13.105], [1.502, 4.623, 13.089], [4.652, 4.606, 13.086], [3.082, 9.238, 14.671], [3.085, 2.134, 14.703], [3.078, 7.111, 14.687], [0.0, 6.781, 14.71], [6.152, 2.44, 14.723], [6.157, 4.612, 14.721], [4.615, 6.924, 16.262], [1.543, 2.305, 16.285], [4.619, 2.299, 16.292], [1.539, 6.93, 16.28], [1.572, 0.049, 16.352], [4.661, 4.641, 16.375], [4.586, 9.213, 16.36], [1.5, 4.557, 16.37], [3.039, 6.879, 17.767], [6.123, 2.259, 17.799], [0.032, 6.972, 17.777], [3.118, 2.344, 17.789], [3.083, 9.252, 17.867], [6.153, 4.594, 17.881], [6.153, 9.243, 17.896], [3.084, 4.603, 17.892]]}}, {"contact_face": "(11-1)", "contact_strains_percent": [2.7, -2.6], "area_angstrom2": 66.3, "formula": "C93Nb40Si71", "electron_barrier_eV": 0.2, "hole_barrier_eV": 2.02, "interface_energy_J_per_m2": 2.85, "rough_electron_barriers_at_the_semiconductors_upper_and_lower_faces_from_the_field_in_its_middle_eV": [0.32, 0.08], "k_mesh": [4, 4, 1], "largest_force_eV_per_angstrom": 0.115, "relaxation_settled": true, "thickest_mixed_layer_angstrom": 0.5, "contact_atoms": 70, "contact_atoms_over_3.6_angstrom_from_the_semiconductors": 45, "structure_from_the_learned_potential": {"lattice_angstrom": [[-6.157, -3.079, 0.0], [3.079, -9.236, 0.0], [-4.448, 2.749, 35.164]], "species": ["Nb", "Nb", "Nb", "Nb", "C", "C", "C", "C", "Nb", "Nb", "Nb", "Nb", "C", "C", "Nb", "Nb", "Nb", "Si", "Si", "Si", "Si", "Si", "Si", "Si", "C", "C", "C", "C", "C", "C", "C", "Si", "Si", "Si", "Si", "Si", "Si", "Si", "C", "C", "C", "C", "C", "C", "C", "Si", "Si", "Si", "Si", "Si", "Si", "Si", "C", "C", "C", "C", "C", "C", "C", "Si", "Si", "Si", "Si", "Si", "Si", "Si", "C", "C", "C", "C", "C", "C", "C", "Si", "Si", "Si", "Si", "Si", "Si", "Si", "C", "C", "C", "C", "C", "C", "C", "Si", "Si", "Si", "Si", "Si", "Si", "Si", "C", "C", "C", "C", "C", "C", "C", "Si", "Si", "Si", "Si", "Si", "Si", "Si", "C", "C", "C", "C", "C", "C", "C", "Si", "Si", "Si", "Si", "Si", "Si", "Si", "C", "C", "C", "C", "C", "C", "C", "Si", "Si", "Si", "Si", "Si", "Si", "Si", "C", "C", "C", "C", "C", "C", "C", "Si", "Si", "Si", "Si", "Si", "Si", "Si", "Nb", "Si", "Nb", "Nb", "Nb", "Nb", "C", "C", "C", "C", "Nb", "Nb", "Nb", "Nb", "C", "C", "C", "C", "Nb", "Nb", "Nb", "Nb", "C", "C", "Nb", "Nb", "Nb", "Nb", "C", "C", "C", "C", "Nb", "Nb", "Nb", "Nb", "C", "C", "C", "C", "Nb", "Nb", "Nb", "Nb", "C", "C", "Nb", "Nb", "Nb", "Nb", "C", "C", "C", "C"], "cartesian_positions_angstrom": [[-2.119, -1.321, -14.326], [-3.624, -7.516, -14.246], [1.731, -7.488, -14.079], [-3.014, -4.489, -14.072], [2.665, -9.421, -13.521], [-2.605, -9.432, -13.505], [-1.272, -3.298, -13.48], [-1.902, -6.338, -13.424], [-1.763, -11.452, -12.985], [0.36, -2.021, -12.88], [-0.902, -8.116, -12.85], [-0.172, -5.186, -12.794], [1.029, -7.179, -12.12], [-4.052, -4.248, -12.035], [-2.349, -3.043, -11.682], [-3.333, -9.244, -11.545], [-2.914, -6.114, -11.508], [-1.403, -10.822, -10.43], [1.235, -4.57, -10.342], [-1.139, -1.419, -10.329], [1.054, -7.714, -10.316], [-4.873, -4.503, -10.322], [-1.127, -4.682, -10.26], [-1.3, -7.78, -10.238], [-4.584, -6.101, -9.311], [-1.5, -3.059, -9.303], [1.518, -6.159, -9.284], [1.55, -9.183, -9.268], [-1.578, -6.188, -9.238], [-1.582, -9.321, -9.252], [-4.616, -3.037, -9.226], [-3.057, -3.078, -8.191], [0.018, -3.045, -8.18], [-3.107, -9.258, -8.166], [-0.003, -9.275, -8.171], [-0.0, -6.16, -8.153], [-3.092, -6.15, -8.156], [-3.078, -12.255, -8.152], [-3.09, -7.702, -7.102], [0.006, -4.602, -7.099], [-3.072, -4.61, -7.096], [0.001, -1.515, -7.094], [-0.005, -7.712, -7.095], [-3.068, -1.557, -7.085], [-3.09, -10.756, -7.055], [-1.546, -7.7, -5.995], [-4.615, -4.606, -5.991], [-1.536, -4.612, -5.992], [1.538, -4.616, -5.988], [-1.534, -1.539, -5.986], [-1.535, -10.772, -5.981], [1.53, -7.698, -5.976], [-4.617, -3.074, -4.904], [-1.538, -9.232, -4.905], [-1.539, -6.157, -4.913], [-1.537, -3.078, -4.906], [1.538, -9.237, -4.901], [1.534, -6.154, -4.903], [-4.617, -6.152, -4.911], [-3.079, -6.157, -3.81], [-3.079, -3.079, -3.81], [0.0, -9.236, -3.81], [0.0, -6.157, -3.81], [0.0, -3.079, -3.81], [0.0, 0.0, -3.81], [-3.079, -9.236, -3.81], [-3.079, -4.618, -2.721], [-3.079, -1.539, -2.721], [0.0, -7.696, -2.721], [0.0, -4.618, -2.721], [0.0, -1.539, -2.721], [-3.079, -10.775, -2.721], [-3.079, -7.696, -2.721], [-1.539, -7.696, -1.633], [-1.539, -4.618, -1.633], [-1.539, -1.539, -1.633], [1.539, -7.696, -1.633], [1.539, -4.618, -1.633], [-4.618, -4.618, -1.633], [-1.539, -10.775, -1.633], [-1.539, -6.157, -0.544], [-1.539, -3.079, -0.544], [1.539, -9.236, -0.544], [1.539, -6.157, -0.544], [-4.618, -6.157, -0.544], [-4.618, -3.079, -0.544], [-1.539, -9.236, -0.544], [0.0, -9.236, 0.544], [0.0, -6.157, 0.544], [0.0, -3.079, 0.544], [0.0, 0.0, 0.544], [-3.079, -9.236, 0.544], [-3.079, -6.157, 0.544], [-3.079, -3.079, 0.544], [0.0, -7.696, 1.633], [0.0, -4.618, 1.633], [0.0, -1.539, 1.633], [-3.079, -10.775, 1.633], [-3.079, -7.696, 1.633], [-3.079, -4.618, 1.633], [-3.079, -1.539, 1.633], [-1.539, -1.539, 2.721], [1.539, -7.696, 2.721], [1.539, -4.618, 2.721], [-4.618, -4.618, 2.721], [-1.539, -10.775, 2.721], [-1.539, -7.696, 2.721], [-1.539, -4.618, 2.721], [1.539, -9.236, 3.81], [1.539, -6.157, 3.81], [-4.618, -6.157, 3.81], [-4.618, -3.079, 3.81], [-1.539, -9.236, 3.81], [-1.539, -6.157, 3.81], [-1.539, -3.079, 3.81], [0.006, -3.08, 4.903], [0.007, -0.004, 4.898], [-3.078, -9.235, 4.901], [-3.08, -6.161, 4.895], [-3.083, -3.085, 4.893], [-0.003, -9.24, 4.893], [-0.002, -6.149, 4.9], [-0.017, -7.695, 5.972], [-3.078, -1.553, 5.98], [-3.078, -10.783, 5.99], [-3.097, -4.626, 5.988], [-3.077, -7.69, 5.998], [0.031, -1.541, 6.004], [0.0, -4.607, 6.016], [1.51, -7.673, 7.045], [-1.522, -1.55, 7.045], [-1.58, -4.625, 7.076], [-1.532, -10.796, 7.082], [-1.532, -7.722, 7.09], [-4.597, -7.668, 7.102], [-4.595, -4.625, 7.121], [1.491, -9.225, 8.08], [-1.538, -3.073, 8.123], [1.551, -6.138, 8.139], [-1.567, -6.181, 8.147], [-1.545, -9.28, 8.173], [-4.594, -3.086, 8.228], [-4.591, -6.142, 8.304], [-0.01, -5.866, 9.147], [2.977, -8.969, 9.141], [0.016, -9.48, 9.229], [-3.105, -9.364, 9.28], [-0.087, -3.369, 9.304], [-2.928, -2.731, 9.359], [-2.988, -6.415, 9.403], [-4.659, -4.427, 10.269], [0.282, -7.556, 10.729], [-1.916, -5.062, 11.583], [-3.331, -11.206, 11.573], [-2.511, -8.226, 11.616], [-0.982, -2.173, 11.639], [-5.533, -3.983, 12.172], [-0.893, -7.044, 12.169], [-1.635, -10.128, 12.195], [-0.157, -4.007, 12.241], [-4.547, -5.978, 12.9], [-3.835, -2.804, 12.943], [0.092, -9.054, 12.927], [0.761, -5.857, 12.989], [-3.527, -7.9, 13.469], [-2.025, -1.744, 13.52], [-2.782, -4.799, 13.543], [1.846, -7.87, 13.557], [-0.346, -0.531, 14.173], [-1.883, -6.684, 14.214], [-2.63, -9.844, 14.219], [-1.108, -3.681, 14.246], [-0.063, -5.638, 14.909], [-4.676, -2.566, 14.888], [-4.371, -7.67, 15.57], [-2.84, -1.502, 15.584], [-3.651, -4.496, 15.622], [0.961, -7.605, 15.605], [-1.963, -3.391, 16.28], [-3.497, -9.562, 16.242], [-2.704, -6.46, 16.248], [1.914, -9.541, 16.262], [-0.904, -5.357, 16.823], [-2.445, -11.518, 16.816], [-0.243, -2.236, 17.053], [-1.78, -8.421, 17.033], [-4.593, -4.212, 17.614], [0.02, -7.311, 17.578], [0.81, -4.198, 17.596], [-0.744, -10.365, 17.634], [-3.659, -6.176, 18.21], [0.95, -9.266, 18.244], [-2.926, -2.985, 18.294], [1.682, -6.081, 18.26], [-2.637, -8.13, 18.945], [-1.074, -1.95, 18.98], [-0.783, -7.107, 19.601], [-5.392, -3.978, 19.683], [-0.031, -3.876, 19.704], [-1.64, -10.077, 19.727], [-4.466, -5.85, 20.32], [0.043, -8.984, 20.334], [0.867, -5.88, 20.276], [-3.728, -2.761, 20.382]]}, "structure_relaxed_in_r2scan": {"lattice_angstrom": [[-6.157, -3.079, 0.0], [3.079, -9.236, 0.0], [-4.439, 2.776, 35.202]], "species": ["Nb", "Nb", "Nb", "Nb", "C", "C", "C", "C", "Nb", "Nb", "Nb", "Nb", "C", "C", "Nb", "Nb", "Nb", "Si", "Si", "Si", "Si", "Si", "Si", "Si", "C", "C", "C", "C", "C", "C", "C", "Si", "Si", "Si", "Si", "Si", "Si", "Si", "C", "C", "C", "C", "C", "C", "C", "Si", "Si", "Si", "Si", "Si", "Si", "Si", "C", "C", "C", "C", "C", "C", "C", "Si", "Si", "Si", "Si", "Si", "Si", "Si", "C", "C", "C", "C", "C", "C", "C", "Si", "Si", "Si", "Si", "Si", "Si", "Si", "C", "C", "C", "C", "C", "C", "C", "Si", "Si", "Si", "Si", "Si", "Si", "Si", "C", "C", "C", "C", "C", "C", "C", "Si", "Si", "Si", "Si", "Si", "Si", "Si", "C", "C", "C", "C", "C", "C", "C", "Si", "Si", "Si", "Si", "Si", "Si", "Si", "C", "C", "C", "C", "C", "C", "C", "Si", "Si", "Si", "Si", "Si", "Si", "Si", "C", "C", "C", "C", "C", "C", "C", "Si", "Si", "Si", "Si", "Si", "Si", "Si", "Nb", "Si", "Nb", "Nb", "Nb", "Nb", "C", "C", "C", "C", "Nb", "Nb", "Nb", "Nb", "C", "C", "C", "C", "Nb", "Nb", "Nb", "Nb", "C", "C", "Nb", "Nb", "Nb", "Nb", "C", "C", "C", "C", "Nb", "Nb", "Nb", "Nb", "C", "C", "C", "C", "Nb", "Nb", "Nb", "Nb", "C", "C", "Nb", "Nb", "Nb", "Nb", "C", "C", "C", "C"], "cartesian_positions_angstrom": [[-2.132, -1.354, -14.358], [-3.644, -7.54, -14.286], [1.696, -7.501, -14.075], [-3.026, -4.477, -14.073], [2.661, -9.456, -13.584], [-2.625, -9.472, -13.534], [-1.266, -3.304, -13.503], [-1.907, -6.383, -13.47], [-1.759, -11.484, -12.992], [0.376, -2.042, -12.89], [-0.913, -8.201, -12.904], [-0.172, -5.224, -12.821], [0.99, -7.243, -12.143], [-4.033, -4.219, -12.046], [-2.337, -2.999, -11.71], [-3.395, -9.215, -11.591], [-2.91, -6.136, -11.599], [-1.432, -10.797, -10.416], [1.219, -4.555, -10.356], [-1.162, -1.414, -10.307], [1.059, -7.72, -10.305], [-4.874, -4.519, -10.318], [-1.151, -4.699, -10.278], [-1.302, -7.795, -10.24], [-4.606, -6.101, -9.285], [-1.516, -3.069, -9.304], [1.534, -6.149, -9.29], [1.554, -9.185, -9.243], [-1.572, -6.192, -9.216], [-1.545, -9.325, -9.201], [-4.618, -3.042, -9.23], [-3.062, -3.08, -8.194], [0.004, -3.049, -8.176], [-3.091, -9.26, -8.173], [0.008, -9.278, -8.148], [0.004, -6.166, -8.16], [-3.099, -6.158, -8.164], [-3.074, -12.259, -8.148], [-3.092, -7.705, -7.094], [0.002, -4.608, -7.096], [-3.078, -4.616, -7.092], [-0.006, -1.518, -7.084], [0.005, -7.709, -7.083], [-3.062, -1.563, -7.067], [-3.085, -10.758, -7.046], [-1.545, -7.7, -5.998], [-4.617, -4.61, -5.996], [-1.541, -4.616, -5.996], [1.538, -4.618, -5.992], [-1.533, -1.544, -5.98], [-1.534, -10.773, -5.983], [1.536, -7.698, -5.975], [-4.618, -3.078, -4.899], [-1.537, -9.233, -4.9], [-1.539, -6.158, -4.908], [-1.537, -3.083, -4.898], [1.538, -9.239, -4.894], [1.535, -6.154, -4.897], [-4.618, -6.154, -4.906], [-3.079, -6.157, -3.81], [-3.079, -3.079, -3.81], [0.0, -9.236, -3.81], [0.0, -6.157, -3.81], [0.0, -3.079, -3.81], [0.0, 0.0, -3.81], [-3.079, -9.236, -3.81], [-3.079, -4.618, -2.721], [-3.079, -1.539, -2.721], [0.0, -7.696, -2.721], [0.0, -4.618, -2.721], [0.0, -1.539, -2.721], [-3.079, -10.775, -2.721], [-3.079, -7.696, -2.721], [-1.539, -7.696, -1.633], [-1.539, -4.618, -1.633], [-1.539, -1.539, -1.633], [1.539, -7.696, -1.633], [1.539, -4.618, -1.633], [-4.618, -4.618, -1.633], [-1.539, -10.775, -1.633], [-1.539, -6.157, -0.544], [-1.539, -3.079, -0.544], [1.539, -9.236, -0.544], [1.539, -6.157, -0.544], [-4.618, -6.157, -0.544], [-4.618, -3.079, -0.544], [-1.539, -9.236, -0.544], [0.0, -9.236, 0.544], [0.0, -6.157, 0.544], [0.0, -3.079, 0.544], [0.0, 0.0, 0.544], [-3.079, -9.236, 0.544], [-3.079, -6.157, 0.544], [-3.079, -3.079, 0.544], [0.0, -7.696, 1.633], [0.0, -4.618, 1.633], [0.0, -1.539, 1.633], [-3.079, -10.775, 1.633], [-3.079, -7.696, 1.633], [-3.079, -4.618, 1.633], [-3.079, -1.539, 1.633], [-1.539, -1.539, 2.721], [1.539, -7.696, 2.721], [1.539, -4.618, 2.721], [-4.618, -4.618, 2.721], [-1.539, -10.775, 2.721], [-1.539, -7.696, 2.721], [-1.539, -4.618, 2.721], [1.539, -9.236, 3.81], [1.539, -6.157, 3.81], [-4.618, -6.157, 3.81], [-4.618, -3.079, 3.81], [-1.539, -9.236, 3.81], [-1.539, -6.157, 3.81], [-1.539, -3.079, 3.81], [0.006, -3.081, 4.906], [0.007, -0.001, 4.901], [-3.08, -9.233, 4.904], [-3.081, -6.16, 4.896], [-3.085, -3.084, 4.896], [-0.003, -9.239, 4.894], [-0.002, -6.146, 4.903], [-0.017, -7.694, 5.966], [-3.079, -1.55, 5.976], [-3.08, -10.779, 5.988], [-3.1, -4.628, 5.982], [-3.08, -7.686, 5.993], [0.031, -1.542, 5.999], [0.001, -4.605, 6.016], [1.506, -7.672, 7.042], [-1.521, -1.552, 7.042], [-1.585, -4.624, 7.071], [-1.535, -10.787, 7.079], [-1.538, -7.712, 7.081], [-4.595, -7.666, 7.11], [-4.596, -4.625, 7.124], [1.494, -9.225, 8.076], [-1.548, -3.076, 8.113], [1.551, -6.135, 8.138], [-1.563, -6.179, 8.136], [-1.561, -9.267, 8.157], [-4.599, -3.074, 8.217], [-4.586, -6.144, 8.325], [-0.017, -5.878, 9.152], [2.963, -8.978, 9.156], [-0.003, -9.464, 9.207], [-3.107, -9.338, 9.297], [-0.119, -3.348, 9.324], [-2.928, -2.731, 9.354], [-2.966, -6.375, 9.429], [-4.675, -4.393, 10.254], [0.344, -7.569, 10.722], [-1.863, -5.097, 11.565], [-3.28, -11.2, 11.557], [-2.486, -8.21, 11.63], [-0.937, -2.157, 11.661], [-5.484, -3.972, 12.187], [-0.856, -7.045, 12.198], [-1.612, -10.102, 12.243], [-0.116, -4.0, 12.26], [-4.495, -5.951, 12.892], [-3.812, -2.789, 12.984], [0.134, -9.041, 12.92], [0.803, -5.842, 12.994], [-3.507, -7.879, 13.496], [-1.997, -1.73, 13.526], [-2.748, -4.799, 13.551], [1.893, -7.872, 13.578], [-0.302, -0.53, 14.205], [-1.851, -6.662, 14.212], [-2.605, -9.825, 14.227], [-1.077, -3.657, 14.235], [-0.029, -5.64, 14.91], [-4.646, -2.552, 14.906], [-4.338, -7.672, 15.591], [-2.798, -1.51, 15.604], [-3.616, -4.502, 15.644], [1.006, -7.599, 15.661], [-1.928, -3.388, 16.284], [-3.468, -9.552, 16.265], [-2.674, -6.464, 16.257], [1.94, -9.535, 16.278], [-0.885, -5.342, 16.815], [-2.422, -11.512, 16.819], [-0.231, -2.225, 17.08], [-1.771, -8.413, 17.067], [-4.578, -4.214, 17.632], [0.036, -7.309, 17.595], [0.821, -4.194, 17.606], [-0.733, -10.367, 17.644], [-3.666, -6.163, 18.222], [0.957, -9.266, 18.259], [-2.926, -2.986, 18.292], [1.68, -6.068, 18.27], [-2.629, -8.134, 18.968], [-1.07, -1.949, 18.997], [-0.783, -7.109, 19.613], [-5.393, -3.98, 19.701], [-0.043, -3.874, 19.713], [-1.633, -10.07, 19.752], [-4.472, -5.847, 20.311], [0.049, -8.969, 20.35], [0.857, -5.87, 20.296], [-3.732, -2.764, 20.379]]}}], "notes_on_the_results": {"notes": ["at electron barriers under 0.02 eV the Fermi level is inside r²SCAN's own conduction band, whose electrons may hold the barrier up", "the search could add or remove atoms at the chemical potentials given, as if from a reservoir, and the interface energy includes what that gained; had the two crystals been their only source, with pure elements left over, the same cells would give 3.03 J/m², or less if those elements reacted in turn"]}, "run_times": ["structure search with the learned potential PET-MAD, 3 runs (176 to 241 atoms): 841 to 1,496 s each on 16 vCPUs (AMD EPYC).", "r²SCAN relaxation in our DFT code, 2 runs (176 to 204 atoms): 112 to 243 s each on 16 vCPUs (Intel Xeon).", "r²SCAN single point in our DFT code (176 atoms): 801 s on 16 vCPUs (Intel Xeon).", "r²SCAN single point in our DFT code (204 atoms): 476 s on 16 vCPUs (Intel Xeon)."]}